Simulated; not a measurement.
{"formula": "Rb2HfCl4F2", "space_group": "C2/m", "property": "effective masses", "method": {"name": "r²SCAN+rVV10 without spin–orbit coupling or phonons, as the bare bands' conductivity masses, averaged over each edge's carriers at 300 K", "program": "The DFT code and BoltzTraP2 26.3.1", "known_error": "We have no test on bands as narrow as its holes', whose masses depend strongly on the functional, and whose real carriers often hop as small polarons, while in our tests the electrons' masses of 12 semiconductors were 8% off HSE06's."}, "notes": ["A carrier's mass is the harmonic mean over directions.", "The distance to the next band is the least at one k-point, among the states within 0.1 eV of the edge.", "Coordinates of k are in the reciprocal axes of the conventional cell.", "The remaining notes are on the crystal's structure and ground state.", "The gap of a halide in r²SCAN+rVV10 is typically 25 to 35% too narrow, by our tests."], "values": {"electron_mass_mₑ": 2.2, "electron_masses_by_direction_mₑ": {"along b": 0.91, "at 20° from [10−1]": 4.5, "at 18° from [101]": 28}, "electron_density_of_states_mass_mₑ": 3.7, "effective_density_of_conduction_states_at_300_K_per_cm3": 1.8e+20, "conduction_bottom_at": "Γ", "distance_to_the_next_conduction_band_eV": 1.0, "hole_mass_mₑ": 3.2, "hole_masses_by_direction_mₑ": {"along b": 1.8, "at 3° from the normal to the bc plane": 3.6, "at 3° from c": 9.2}, "hole_density_of_states_mass_mₑ": 4.6, "effective_density_of_valence_states_at_300_K_per_cm3": 2.5e+20, "valence_top_at": "zone-boundary point k = (0, 0, 0.5)", "distance_to_the_next_valence_band_eV": 0.01}, "structure": {"cell": {"a": 11.284, "b": 7.103, "c": 5.592, "beta": 101.02}, "sites": [["Rb", "4i", 0.332, 0, 0.6746], ["Hf", "2a", 0, 0, 0], ["Cl", "8j", 0.0988, 0.2487, 0.7994], ["F", "4i", 0.1395, 0, 0.2727]], "relaxed_in": "r²SCAN+rVV10", "starting_structure": "a calculated one from the Alexandria database"}, "ground_state": {"method": "r²SCAN+rVV10", "program": "dft", "energy_above_hull_meV_per_atom": 22, "magnetic_order": "none"}, "run_times": {"this_property": ["r²SCAN+rVV10 single point with band energies, 5 runs (9 atoms, 50 k-points): from 9 s (bands at 76 k-points) to 29 s (bands at 290 k-points) on 16 vCPUs (Intel Xeon), summing to 84 s.", "BoltzTraP2, band interpolation and Boltzmann transport (9 atoms, 5 bands, 571 irreducible k-points): 6 s on 4 vCPUs (AMD EPYC).", "Together these used 23 vCPU-minutes."]}}